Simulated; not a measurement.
{"series": "The ions of IrO2Clₙ, in the gas", "what_changes": "the number of Cl ligands, n", "about": "These values are gathered from the members' own records, and the series may have further members that aren't given here. A pair of members is compared in the methods that have both. The methods disagree on it if two put it in opposite orders, each by more than any stated margin, and it's otherwise too close to tell if one is within that margin. Signs are counted likewise. A percentage is null where the mean size is within the margin. Agreement between methods doesn't show that they're right.", "quantities": [{"quantity": "the vertical ionisation energy, in eV", "methods_and_checks": ["Single points in PySCF, in a triple-zeta basis with diffuse functions (quadruple zeta for CCSD(T)), on ωB97X-D3(BJ) structures, with a shared spin–orbit shift and, unless the value is vertical, zero-point energy. A member may never have been made. The check that follows covers only the members that are marked as within it. On 24 measured vertical ionisation energies of transition metals' compounds (d⁰ and d¹⁰ halides and oxides, metallocenes and two carbonyls), ωB97M-V is off by a mean of 0.22 eV (2.3%), which passes the limit of 5% that was set beforehand, as do its trends."], "members": [{"member": "IrO2", "note": "ωB97M-V is 0.41 eV from CCSD(T) for this value, so the main value is unsure.", "ωB97M-V": 11.0, "PBE0-D3(BJ)": 11.0, "r²SCAN-D4": 11.02, "B2GP-PLYP-D3(BJ)": 10.49, "CCSD(T)": 10.59}, {"member": "IrO2Cl", "note": "The double hybrid lies 0.61 eV outside the other functionals' range for this value. Either side may be wrong, as where one determinant describes a species badly. In the reference determinant of B2GP-PLYP-D3(BJ), IrO2Cl⁺ at the neutral's structure is a mixture of spins (⟨S²⟩ is 0.96, against 0.75 for a pure doublet), which makes B2GP-PLYP-D3(BJ) less sure.", "ωB97M-V": 10.74, "PBE0-D3(BJ)": 10.54, "r²SCAN-D4": 10.25, "B2GP-PLYP-D3(BJ)": 11.35, "CCSD(T)": 10.52}, {"member": "IrO2Cl2", "note": "ωB97M-V is 0.61 eV from CCSD(T) for this value, so the main value is unsure. CCSD(T) is unsure, since its triples move it by 0.63 eV for this value. Its own record has more doubts.", "ωB97M-V": 10.28, "PBE0-D3(BJ)": 10.1, "r²SCAN-D4": 9.76, "B2GP-PLYP-D3(BJ)": 9.14, "CCSD(T)": 9.67}], "agreement": {"margin": 0.05, "all methods": {"on_each_member's_sign": {"agree": 3, "disagree": 0}, "on_each_pair's_order": {"agree": 2, "disagree": 1}}, "PBE0-D3(BJ) against ωB97M-V": {"on_each_member's_sign": {"agree": 3, "disagree": 0}, "on_each_pair's_order": {"agree": 3, "disagree": 0}, "mean_difference": -0.127, "mean_absolute_difference_as_percent_of_the_mean_size": 1.2, "mean_absolute_difference_in_changes_between_members_as_percent_of_their_mean_size": 27.8}, "r²SCAN-D4 against ωB97M-V": {"on_each_member's_sign": {"agree": 3, "disagree": 0}, "on_each_pair's_order": {"agree": 3, "disagree": 0}, "mean_difference": -0.33, "mean_absolute_difference_as_percent_of_the_mean_size": 3.2, "mean_absolute_difference_in_changes_between_members_as_percent_of_their_mean_size": 75.0}, "B2GP-PLYP-D3(BJ) against ωB97M-V": {"on_each_member's_sign": {"agree": 3, "disagree": 0}, "on_each_pair's_order": {"agree": 2, "disagree": 1}, "mean_difference": -0.347, "mean_absolute_difference_as_percent_of_the_mean_size": 7.1, "mean_absolute_difference_in_changes_between_members_as_percent_of_their_mean_size": 243.1}, "CCSD(T) against ωB97M-V": {"on_each_member's_sign": {"agree": 3, "disagree": 0}, "on_each_pair's_order": {"agree": 3, "disagree": 0}, "mean_difference": -0.413, "mean_absolute_difference_as_percent_of_the_mean_size": 3.9, "mean_absolute_difference_in_changes_between_members_as_percent_of_their_mean_size": 54.2}}}, {"quantity": "the adiabatic ionisation energy, in eV", "methods_and_checks": ["Single points in PySCF, in a triple-zeta basis with diffuse functions (quadruple zeta for CCSD(T)), on ωB97X-D3(BJ) structures, with a shared spin–orbit shift and, unless the value is vertical, zero-point energy. A member may never have been made. Each ion has the lowest form that any start reached. Other isomers weren't searched for, and may lie lower. The check that follows covers only the members that are marked as within it. On 23 measured adiabatic ionisation energies of transition metals' compounds (small oxides, carbonyls, Cp compounds and three monofluorides), ωB97M-V is off by a mean of 0.22 eV (2.9%), which passes the limit of 5% that was set beforehand, as do its trends."], "members": [{"member": "IrO2", "ωB97M-V": 10.64, "PBE0-D3(BJ)": 10.57, "r²SCAN-D4": 10.39, "B2GP-PLYP-D3(BJ)": 10.21, "CCSD(T)": 10.35}, {"member": "IrO2Cl", "note": "In the reference determinant of B2GP-PLYP-D3(BJ), IrO2Cl⁺ is a mixture of spins (⟨S²⟩ is 0.91, against 0.75 for a pure doublet), which makes B2GP-PLYP-D3(BJ) less sure.", "ωB97M-V": 10.52, "PBE0-D3(BJ)": 10.33, "r²SCAN-D4": 10.07, "B2GP-PLYP-D3(BJ)": 10.83, "CCSD(T)": 10.41}, {"member": "IrO2Cl2", "note": "ωB97M-V is 0.38 eV from CCSD(T) for this value, so the main value is unsure. In the reference determinant of B2GP-PLYP-D3(BJ), IrO2Cl2 is a mixture of spins (⟨S²⟩ is 0.96, against 0.75 for a pure doublet), which makes B2GP-PLYP-D3(BJ) less sure.", "ωB97M-V": 10.07, "PBE0-D3(BJ)": 9.94, "r²SCAN-D4": 9.73, "B2GP-PLYP-D3(BJ)": 9.21, "CCSD(T)": 9.69}], "agreement": {"margin": 0.05, "all methods": {"on_each_member's_sign": {"agree": 3, "disagree": 0}, "on_each_pair's_order": {"agree": 2, "disagree": 1}}, "PBE0-D3(BJ) against ωB97M-V": {"on_each_member's_sign": {"agree": 3, "disagree": 0}, "on_each_pair's_order": {"agree": 3, "disagree": 0}, "mean_difference": -0.13, "mean_absolute_difference_as_percent_of_the_mean_size": 1.2, "mean_absolute_difference_in_changes_between_members_as_percent_of_their_mean_size": 21.1}, "r²SCAN-D4 against ωB97M-V": {"on_each_member's_sign": {"agree": 3, "disagree": 0}, "on_each_pair's_order": {"agree": 3, "disagree": 0}, "mean_difference": -0.347, "mean_absolute_difference_as_percent_of_the_mean_size": 3.3, "mean_absolute_difference_in_changes_between_members_as_percent_of_their_mean_size": 35.1}, "B2GP-PLYP-D3(BJ) against ωB97M-V": {"on_each_member's_sign": {"agree": 3, "disagree": 0}, "on_each_pair's_order": {"agree": 2, "disagree": 1}, "mean_difference": -0.327, "mean_absolute_difference_as_percent_of_the_mean_size": 5.1, "mean_absolute_difference_in_changes_between_members_as_percent_of_their_mean_size": 205.3}, "CCSD(T) against ωB97M-V": {"on_each_member's_sign": {"agree": 3, "disagree": 0}, "on_each_pair's_order": {"agree": 2, "disagree": 1}, "mean_difference": -0.26, "mean_absolute_difference_as_percent_of_the_mean_size": 2.5, "mean_absolute_difference_in_changes_between_members_as_percent_of_their_mean_size": 47.4}}}, {"quantity": "the adiabatic electron affinity, in eV", "methods_and_checks": ["Single points in PySCF, in a triple-zeta basis with diffuse functions (quadruple zeta for CCSD(T)), on ωB97X-D3(BJ) structures, with a shared spin–orbit shift and, unless the value is vertical, zero-point energy. A member may never have been made. Each ion has the lowest form that any start reached. Other isomers weren't searched for, and may lie lower. The check that follows covers only the members that are marked as within it. On 36 measured adiabatic electron affinities of transition metals' compounds (mostly oxides and carbonyls, with only two halides), ωB97M-V is off by a mean of 0.20 eV (9.8%), which passes the limit of 12% that was set beforehand, as do its trends."], "members": [{"member": "IrO2", "ωB97M-V": 3.5, "PBE0-D3(BJ)": 3.46, "r²SCAN-D4": 3.51, "B2GP-PLYP-D3(BJ)": 3.44, "CCSD(T)": 3.59}, {"member": "IrO2Cl", "ωB97M-V": 2.77, "PBE0-D3(BJ)": 2.67, "r²SCAN-D4": 2.55, "B2GP-PLYP-D3(BJ)": 2.38, "CCSD(T)": 2.51}, {"member": "IrO2Cl2", "note": "ωB97M-V is 0.38 eV from CCSD(T) for this value, so the main value is unsure. In the reference determinant of B2GP-PLYP-D3(BJ), IrO2Cl2 is a mixture of spins (⟨S²⟩ is 0.96, against 0.75 for a pure doublet), which makes B2GP-PLYP-D3(BJ) less sure.", "ωB97M-V": 4.29, "PBE0-D3(BJ)": 4.08, "r²SCAN-D4": 3.96, "B2GP-PLYP-D3(BJ)": 4.82, "CCSD(T)": 4.67}], "agreement": {"margin": 0.05, "all methods": {"on_each_member's_sign": {"agree": 3, "disagree": 0}, "on_each_pair's_order": {"agree": 3, "disagree": 0}}, "PBE0-D3(BJ) against ωB97M-V": {"on_each_member's_sign": {"agree": 3, "disagree": 0}, "on_each_pair's_order": {"agree": 3, "disagree": 0}, "mean_difference": -0.117, "mean_absolute_difference_as_percent_of_the_mean_size": 3.3, "mean_absolute_difference_in_changes_between_members_as_percent_of_their_mean_size": 11.2}, "r²SCAN-D4 against ωB97M-V": {"on_each_member's_sign": {"agree": 3, "disagree": 0}, "on_each_pair's_order": {"agree": 3, "disagree": 0}, "mean_difference": -0.18, "mean_absolute_difference_as_percent_of_the_mean_size": 5.3, "mean_absolute_difference_in_changes_between_members_as_percent_of_their_mean_size": 22.4}, "B2GP-PLYP-D3(BJ) against ωB97M-V": {"on_each_member's_sign": {"agree": 3, "disagree": 0}, "on_each_pair's_order": {"agree": 3, "disagree": 0}, "mean_difference": 0.0267, "mean_absolute_difference_as_percent_of_the_mean_size": 9.3, "mean_absolute_difference_in_changes_between_members_as_percent_of_their_mean_size": 60.5}, "CCSD(T) against ωB97M-V": {"on_each_member's_sign": {"agree": 3, "disagree": 0}, "on_each_pair's_order": {"agree": 3, "disagree": 0}, "mean_difference": 0.07, "mean_absolute_difference_as_percent_of_the_mean_size": 6.9, "mean_absolute_difference_in_changes_between_members_as_percent_of_their_mean_size": 42.1}}}, {"quantity": "the peak of the total cross section for ionisation by electrons, in Å²", "methods_and_checks": ["The binary-encounter-Bethe (BEB) model, on PySCF's Hartree–Fock orbitals with its threshold moved to DFT's ionisation energy, or on G₀W₀'s levels from ωB97X-D3(BJ). Both have core potentials beyond Ne. On 1 measured peak cross section of a transition metal's compound, BEB on Hartree–Fock's levels is off by 0.30 Å² (2.0%), but that is too few to judge."], "members": [{"member": "IrO2", "BEB on Hartree–Fock's levels": 7.16, "BEB on G₀W₀'s levels": 8.47}, {"member": "IrO2Cl", "BEB on Hartree–Fock's levels": 9.4, "BEB on G₀W₀'s levels": 11.2}, {"member": "IrO2Cl2", "note": "In the reference determinant of B2GP-PLYP-D3(BJ), IrO2Cl2 is a mixture of spins (⟨S²⟩ is 0.96, against 0.75 for a pure doublet), which makes B2GP-PLYP-D3(BJ) less sure.", "BEB on Hartree–Fock's levels": 12.2, "BEB on G₀W₀'s levels": 14.4}], "agreement": {"BEB on G₀W₀'s levels against BEB on Hartree–Fock's levels": {"on_each_member's_sign": {"agree": 3, "disagree": 0}, "on_each_pair's_order": {"agree": 3, "disagree": 0}, "mean_difference": 1.77, "mean_absolute_difference_as_percent_of_the_mean_size": 18.5, "mean_absolute_difference_in_changes_between_members_as_percent_of_their_mean_size": 17.7}}}, {"quantity": "the mean static electronic polarisability, in Å³", "methods_and_checks": ["ωB97M-V without its VV10 term, in PySCF, with all electrons in x2c-TZVPPall and diffuse functions. The polarisability is the electronic part alone, from the dipole in small static fields. The check that follows covers only the members that are marked as within it. On 16 measured polarisabilities (of hydrides, halides, three metallocenes and OsO4), ωB97M-V is off by a mean of 0.31 Å³ (3.6%), which passes the limit of 6% that was set beforehand, as do its trends."], "members": [{"member": "IrO2", "ωB97M-V": 6.06}, {"member": "IrO2Cl", "ωB97M-V": 8.27}, {"member": "IrO2Cl2", "note": "In the reference determinant of B2GP-PLYP-D3(BJ), IrO2Cl2 is a mixture of spins (⟨S²⟩ is 0.96, against 0.75 for a pure doublet), which makes B2GP-PLYP-D3(BJ) less sure.", "ωB97M-V": 11.1}]}]}